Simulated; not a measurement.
{"formula": "BaC2O2N2", "space_group": "R-3c", "property": "Bader charges", "method": {"name": "r²SCAN, with Bader's analysis of the density", "program": "our DFT code", "known_error": "In our tests on over 100 crystals, our DFT code's and VASP's mean charges of an element differed by 0.01 e in the median, and by about 0.3 e at most, in perchlorates, where our DFT code's match a calculation with all the electrons."}, "notes": ["A Bader charge is not an oxidation state: in a salt it's usually smaller, and in an alloy it also counts how the atoms share the space.", "Our own script averages the atoms' charges, and gives any maximum of the density on a bond between two like atoms of a non-metal or metalloid to those atoms.", "The remaining notes are on the crystal's structure and ground state.", "The gap in r²SCAN is typically 20 to 30% too narrow, by our tests."], "structure": {"cell": {"a": 7.101, "c": 40.674}, "sites": [["Ba", "6a", 0, 0, 0.25], ["Ba", "12c", 0, 0, 0.1498], ["C", "36f", 0.038, 0.2023, 0.4621], ["O", "36f", 0.0068, 0.2685, 0.703], ["N", "36f", 0.0391, 0.2107, 0.5385]], "relaxed_in": "r²SCAN", "starting_structure": "a calculated one from the Materials Project"}, "values": {"mean_charges_e": {"Ba": 1.68, "C": 1.82, "O": -1.33, "N": -1.33}, "mean_basin_volumes_Å3": {"Ba": 25.4, "C": 4.5, "O": 15.3, "N": 16.1}}, "ground_state": {"method": "r²SCAN", "program": "our DFT code", "energy_above_hull_meV_per_atom": 0, "magnetic_order": "none"}, "notes_on_the_results": {"notes": ["The remaining notes are on the crystal's structure and ground state.", "An estimate puts this formula's other structure higher. It rests on a stored DFT result in our DFT code's r²SCAN+rVV10, shifted by a fit to the scale of our DFT code's r²SCAN. Only the shift depends on a structure that a learned potential relaxed."]}, "run_times": {"this_property": ["Our DFT code, r²SCAN single point with Bader charges (42 atoms, 81 k-points): 17 s on 16 vCPUs (AMD EPYC)."]}}